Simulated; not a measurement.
{"formula": "Cs2AgGa3F12", "space_group": "R-3m", "property": "Bader charges", "method": {"name": "r²SCAN, with Bader's analysis of the density", "program": "our DFT code", "known_error": "In our tests on over 100 crystals, our DFT code's and VASP's mean charges of an element differed by 0.01 e in the median, and by about 0.3 e at most, in perchlorates, where our DFT code's match a calculation with all the electrons."}, "notes": ["A Bader charge is not an oxidation state: in a salt it's usually smaller, and in an alloy it also counts how the atoms share the space.", "Our own script averages the atoms' charges, and gives any maximum of the density on a bond between two like atoms of a non-metal or metalloid to those atoms.", "The remaining notes are on the crystal's structure and ground state.", "r²SCAN puts Cu's and Ag's filled d levels too high, so such a compound's gap is typically 1 to 2 eV too narrow, and can close."], "structure": {"cell": {"a": 7.357, "c": 18.284}, "sites": [["Cs", "6c", 0, 0, 0.3836], ["Ag", "3a", 0, 0, 0], ["Ga", "9d", 0.5, 0, 0.5], ["F", "18h", 0.1274, 0.8726, 0.1649], ["F", "18h", 0.1642, 0.8358, 0.7331]], "relaxed_in": "r²SCAN", "starting_structure": "a calculated one from the Alexandria database"}, "values": {"mean_charges_e": {"Cs": 0.95, "Ag": 0.81, "Ga": 2.21, "F": -0.78}, "mean_basin_volumes_Å3": {"Cs": 36.6, "Ag": 19.7, "Ga": 6.4, "F": 14.5}}, "ground_state": {"method": "r²SCAN", "program": "our DFT code", "energy_above_hull_meV_per_atom": 0, "magnetic_order": "none"}, "run_times": {"this_property": ["Our DFT code, r²SCAN single point with Bader charges (18 atoms, 5×5×5 k-mesh): 44 s on 4 vCPUs (Intel Xeon)."]}}